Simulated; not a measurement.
{"formula": "Ba2Hg3Pd7O14", "space_group": "C2/m", "property": "band gap", "method": {"name": "HSE06, without phonons or spin–orbit coupling", "program": "dft", "known_error": "In our tests HSE06 left no gap in two magnets that are measured to have one of about 1 eV or more."}, "notes": ["The calculation keeps the crystal's symmetry, so it could miss a gap that needs orbitals or charges to order, or atoms to pair.", "The remaining notes are on the crystal's structure and ground state.", "Without a U, r²SCAN can turn an insulating oxide or halide with moments into a metal.", "r²SCAN can give a metal moments that are too large, or that the real one lacks, and can choose the wrong order."], "values": {"band_gap_eV": 0.0}, "structure": {"cell": {"a": 10.615, "b": 6.285, "c": 10.943, "beta": 90.62}, "sites": [["Ba", "4i", 0.4935, 0, 0.2058], ["Hg", "2a", 0, 0, 0], ["Hg", "4i", 0.1755, 0, 0.6955], ["Pd", "2c", 0, 0, 0.5], ["Pd", "4e", 0.25, 0.25, 0], ["Pd", "4f", 0.25, 0.25, 0.5], ["Pd", "4i", 0.1687, 0, 0.2786], ["O", "4i", 0.0077, 0, 0.185], ["O", "4i", 0.3128, 0, 0.401], ["O", "4i", 0.3629, 0, 0.9914], ["O", "8j", 0.0924, 0.2152, 0.3962], ["O", "8j", 0.2527, 0.2288, 0.1843]], "relaxed_in": "r²SCAN", "starting_structure": "a measured one from the Crystallography Open Database"}, "ground_state": {"method": "r²SCAN", "program": "dft", "energy_above_hull_meV_per_atom": 0, "band_gap_eV": 0.0, "band_gap_with_spin_orbit_eV": 0.0, "magnetic_order": "ferromagnetic"}, "notes_on_the_results": {"notes": ["Neither spin has a gap at the Fermi level in HSE06.", "Most of the net moment is lost in this run of HSE06."]}, "run_times": {"this_property": ["HSE06 single point with band energies (26 atoms, 50 k-points, bands at 9 k-points, spin-polarised): 1.9 min on 32 vCPUs (AMD EPYC).", "PBEsol+U single point (26 atoms, 9 k-points, spin-polarised): 14 s on 4 vCPUs (AMD EPYC).", "HSE06 single point (26 atoms, 50 k-points, spin-polarised): 2.8 min on 16 vCPUs (AMD EPYC).", "Together these used 1.8 vCPU-hours."]}}